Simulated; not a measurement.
{"film": "amorphous In–Ga–Zn oxide (In:Ga:Zn = 3:2:1)", "defect": "one H in an oxygen vacancy", "method": "Plane-wave PAW DFT in our DFT code, at the one k-point (¼, ¼, ¼) and at the film's own fixed lattice. r²SCAN found the structures, with the middle of a smooth cutoff at 330 eV in the searches and then at 540 eV. HSE06, DD-PBE0 and HISS are single points at those structures, at 510 eV. DD-PBE0 has 1/ε∞ = 0.267 of exact exchange, by the film's calculated ε∞, and HISS is a double range-separated hybrid. An even number of electrons was relaxed without spin, and then tested for a lower magnetic state in r²SCAN, but in the hybrids only at saddles with a narrow gap. \"HSE06, relaxed\" is no single point, but has each structure converged again in HSE06. At each charge DFT relaxed starting structures about the site, and for a full shell that stayed there a learned potential proposed more. The lowest form at the site was taken, which needn't be the lowest in the cell. Where hops were searched, it then settled, step by step, into any lower minimum that it reaches with its electrons kept, either over less than 0.2 eV or, if that minimum is no hop away, by a way no higher than its lowest hop. Values are for the settled form unless they say otherwise. Only forms with the H on metal were searched, and a hydroxyl beside trapped electrons may lie lower. Further electrons count as the defect's if a metal within 4.2 Å of the H has a good share of them, so their trap may be a new bond beside it. Some starts at −1 moved metals or an O by 1 to 3 Å to make room for one, and how fast such a form arises is unknown. The learned potential followed up only the first round of those starts, and only where that gave a new or lower form. A formation energy has the Fermi level at the conduction edge, counts O from ½O₂ and H from ½H₂ at rest, and has Kumagai and Oba's correction for a charge's images. A level (q/q′) is the Fermi level at which those charges tie. Levels are counted from the same method's conduction edge in the perfect cell, with its atoms at rest, so a negative one is in the gap and a positive one in the band. A hop moves an O or H by over 1.5 Å to another site, or changes what an H is bonded to. It keeps any trapped electrons at every minimum and saddle on its way, and in r²SCAN has a barrier back of at least 0.15 eV. Its barrier is r²SCAN's highest saddle over the start, with no zero-point energy or correction for images. Where it has several, those within 0.1 eV of that one were tested too, and some lower ones, as where its prefactor is large. Its rate adds the waiting time over any of them that lengthens the wait by a quarter or more in some method. An untested one may still be the slowest. A rate is along that one way, and counts no time in any minimum but the start. A hop's end may fall further. A single hop may be undone, so these aren't the activation energies of diffusion. Rates are from harmonic transition-state theory with quantum modes and no thermal expansion, times Skodje and Truhlar's tunnelling factor for a parabolic barrier. A prefactor is one saddle's rate divided by exp(−barrier/kT), so it includes the zero-point energy, which the barrier leaves out. Every method's rate has r²SCAN's prefactor, in which any other mode within 15 cm⁻¹ of zero counts as 15. A site that has no such form, as one that traps nothing, has no value. A hop is a site's lowest of its sort in r²SCAN, even where the defect would sooner ionise. A site has no value where none of that sort was converged, and may have none where its search suggests a lower one, so those that have one needn't be typical. Nor has it one in a method in which the hop is shallow, with a filled level at its start or a counted saddle over the conduction edge or within 0.3 eV of it. Two sites of a cell that give the same values, as where they lead to one form, count once. Each quantity is over the sites that have it in all the methods shown, and a method that lacks over a fifth of its sites isn't shown. Sites are grouped by the metals about the vacant site, the hydroxyl's O or the hydride, and for a level about the O that was taken out.", "film's_making": "The film is modelled by 8 cubic, periodic and stoichiometric cells of 174 atoms, with no surface and no hydrogen of their own. A learned potential cooled each from a melt, at 10 K/ps from 1,900 to 700 K, at no pressure. r²SCAN relaxed the cells to zero pressure, though a cube keeps a shear stress of about 1 GPa, and aged them: it put a vacancy (neutral, and +2) or a proton at each O, or a hydride beside each metal atom, relaxed, undid that and relaxed again, and kept any form that was over 0.04 eV lower with no O–O or metal–metal bond. A wider search can still find lower ones. A sputtered or ALD film isn't made so, and its structure may differ.", "known_errors": {"levels": "At 34 sites r²SCAN's search was repeated with twice the effort and another seed. Of their 60 forms, 49 kept their energy within 0.05 eV. Seven came out lower, by up to 0.4 eV (about 30% of r²SCAN's gap), and four higher, by up to 0.75. Forms in five compositions were relaxed again in cells eight times as large, in r²SCAN at the lower cutoff and with no new search. Some bare vacancies then gave their electrons to the band, and fell by 0.4 to 1.5 eV (30% of r²SCAN's gap or more), so the small cell can hold forms that a film wouldn't. They were all three neutral ones whose filled level lay within 0.3 eV of the conduction edge, three of 13 from there to 0.7, and seven of nine at +1 within 0.6, but none of 13 deeper forms. With electrons kept at the defect, 39 levels moved by 0.05 eV (root mean square; 4% of that gap), and 81 formation energies by 0.06, but 20 others, in which more than five atoms move over 0.5 Å, by 0.18 (15%). At the same structures, 16 r²SCAN levels differed in VASP by 0.04 eV, and 40 formation energies by 0.07 (root mean squares; 3 and 5% of the gap). From each method's conduction edge, 29 levels lay on average 0.57 eV higher in r²SCAN than in the RPA with G₀W₀'s edge, and 0.40 higher in HSE06 (19 and 14% of G₀W₀'s gap). DD-PBE0's and HISS's differed from the RPA's by 2 and 5% of it (root mean squares), though their gaps are 17% wider. Those tests were made before starts that rearrange the film were added at −1. With about twice the starts, that form's energy then stayed within 0.05 eV at 11 of 16 sites, fell at two, by up to 0.7 eV (about half of r²SCAN's gap), and rose at three, by up to 0.5. In cells eight times as large, 20 forms with two electrons trapped beside one H were relaxed again too. Five of the nine whose filled level lay over r²SCAN's conduction edge or within 0.3 eV of it gave them to the band, but none of 11 deeper ones. With their electrons kept, their levels moved by 0.05 eV (root mean square; 3% of r²SCAN's gap). ", "hops": "At 34 sites r²SCAN's search was repeated with twice the effort and another seed. Of their 50 lowest barriers, 37 stayed within 0.05 eV. The rest moved by a median of 24%, and three several-fold, mostly as the defect began in another form. At the full cutoff and with opposite finite differences, 12 hops' r²SCAN prefactors moved by 0.08 of a decade (root mean square; 20%), but the harmonic approximation itself wasn't tested. Converged again in cells eight times as large, in r²SCAN at the lower cutoff, 61 barriers moved by 0.10 eV (root mean square; 12% of their mean), and most where the defect rearranges the film widely. Nine more had saddles whose filled level lay over r²SCAN's conduction edge or within 0.3 eV of it, and at least four of those ionised. Even with their electrons kept at the defect, the nine fell by 25% on average (17% in HSE06 at those structures), and two by over 75%. At the same structures, 31 r²SCAN barriers differed in VASP by 0.05 eV (root mean square; 6%). Against the RPA at the same structures, 36 barriers of defects with H were on average 12% lower in r²SCAN, and 7 to 8% in HSE06 and DD-PBE0, while HISS's scattered by 12%. For 24 of bare vacancies, the root mean square difference was 5% in HSE06 and DD-PBE0, 10% in r²SCAN and 14% in HISS."}, "lab_check": {"levels": "We found no measured thermodynamic level or formation energy of this defect in an amorphous film, so those and their trends with composition are unchecked. In crystalline ZnO, r²SCAN makes H on an O site a shallow donor, as is observed. Five of hydrogen's harmonic wavenumbers in crystalline ZnO and In₂O₃ were 5.3% from measured ones in r²SCAN (root mean square, with the stretches' anharmonicity taken out), which just misses our bar of 5%. This defect's two were 8% low and 5% high. HSE06's gap of amorphous InGaZnO₄ is 21% under measured ones, and DD-PBE0's and HISS's are 8 to 9% over.", "hops": "We found no measured barrier or rate that is known to be this defect's, so these values are unchecked. Models of films' anneals and transistors' drift that were built on like calculations have missed their tests against measurements."}, "density_g/cm³": 6.15, "sites": "24 in 8 cells, each chosen at random, apart from its cell's others", "of_which_are_in_a_lower_form_of_their_cell,_to_which_the_defect_led,_and_needn't_be_typical": 1, "mean_gap_eV": {"r²SCAN": 1.32, "HSE06": 2.41, "DD-PBE0": 3.26, "HISS": 3.34, "HSE06, relaxed": 2.49}, "sites_that_trap_no_further_electrons_in_r²SCAN,_which_alone_searched_them": 0, "other_sites_by_their_stable_charge_at_the_conduction_edge,_before_any_hop": {"r²SCAN": {"+1": 24}, "HSE06": {"+1": 24}, "DD-PBE0": {"+1": 23, "−1": 1}, "HISS": {"+1": 23, "−1": 1}, "HSE06, relaxed": {"+1": 24}}, "sites_whose_lowest_way_out_found_in_r²SCAN_is_to_ionise,_by_charge": {"+1": 5}, "the level (+1/−1) from the conduction edge, in eV": {"sites": 24, "mean": {"r²SCAN": 0.91, "HSE06": 0.71, "DD-PBE0": 0.35, "HISS": 0.41, "HSE06, relaxed": 0.67}, "standard_deviation": {"r²SCAN": 0.19, "HSE06": 0.19, "DD-PBE0": 0.19, "HISS": 0.2, "HSE06, relaxed": 0.19}, "least": {"r²SCAN": 0.54, "HSE06": 0.33, "DD-PBE0": -0.04, "HISS": -0.04, "HSE06, relaxed": 0.27}, "most": {"r²SCAN": 1.22, "HSE06": 1.01, "DD-PBE0": 0.65, "HISS": 0.76, "HSE06, relaxed": 0.98}, "HSE06's_mean_by_the_metals": {"In2Ga2": "0.84 at 4 sites", "In2GaZn": "0.72 at 4 sites", "In3Ga": "0.70 at 3 sites"}, "note": "At 2 of the film's sites the form at charge −1 lies over 1 eV above another trap that its search found, and such sites raise the mean. At 12 of those 24 sites it rests on a form that is shallow in r²SCAN, with a filled level over the conduction edge or within 0.3 eV of it, and half or more of such forms ionised in a larger cell."}, "the level (+1/−1) from the conduction edge once each charge has made the most downhill of its lowest few hops, if any, in eV": {"sites": 24, "mean": {"r²SCAN": 0.97, "HSE06": 0.79, "DD-PBE0": 0.43, "HISS": 0.46, "HSE06, relaxed": 0.75}, "standard_deviation": {"r²SCAN": 0.19, "HSE06": 0.19, "DD-PBE0": 0.19, "HISS": 0.21, "HSE06, relaxed": 0.19}, "least": {"r²SCAN": 0.66, "HSE06": 0.47, "DD-PBE0": 0.11, "HISS": 0.01, "HSE06, relaxed": 0.42}, "most": {"r²SCAN": 1.45, "HSE06": 1.27, "DD-PBE0": 0.91, "HISS": 0.94, "HSE06, relaxed": 1.22}, "HSE06's_mean_by_the_metals": {"In2Ga2": "0.93 at 4 sites", "In2GaZn": "0.75 at 4 sites", "In3Ga": "0.90 at 3 sites"}, "note": "At 2 of the film's sites the form at charge −1 lies over 1 eV above another trap that its search found, and such sites raise the mean. At 12 of those 24 sites it rests on a form that is shallow in r²SCAN, with a filled level over the conduction edge or within 0.3 eV of it, and half or more of such forms ionised in a larger cell."}, "the formation energy at charge +1, in eV": {"sites": 24, "mean": {"r²SCAN": 2.99, "HSE06": 3.01, "DD-PBE0": 3.4, "HISS": 3.65, "HSE06, relaxed": 3.06}, "standard_deviation": {"r²SCAN": 0.26, "HSE06": 0.25, "DD-PBE0": 0.25, "HISS": 0.26, "HSE06, relaxed": 0.25}, "least": {"r²SCAN": 2.37, "HSE06": 2.44, "DD-PBE0": 2.84, "HISS": 3.14, "HSE06, relaxed": 2.49}, "most": {"r²SCAN": 3.41, "HSE06": 3.43, "DD-PBE0": 3.82, "HISS": 4.05, "HSE06, relaxed": 3.5}, "HSE06's_mean_by_the_metals": {"In2Ga2": "2.96 at 3 sites", "In2GaZn": "3.21 at 5 sites", "In3Ga": "3.17 at 3 sites"}}, "the formation energy at charge −1, in eV": {"sites": 24, "mean": {"r²SCAN": 4.8, "HSE06": 4.44, "DD-PBE0": 4.11, "HISS": 4.47, "HSE06, relaxed": 4.39}, "standard_deviation": {"r²SCAN": 0.43, "HSE06": 0.43, "DD-PBE0": 0.43, "HISS": 0.47, "HSE06, relaxed": 0.42}, "least": {"r²SCAN": 4.02, "HSE06": 3.69, "DD-PBE0": 3.34, "HISS": 3.61, "HSE06, relaxed": 3.65}, "most": {"r²SCAN": 5.43, "HSE06": 5.15, "DD-PBE0": 4.82, "HISS": 5.27, "HSE06, relaxed": 5.09}, "HSE06's_mean_by_the_metals": {"In2Ga2": "4.75 at 4 sites", "In2GaZn": "4.62 at 4 sites", "In3Ga": "4.58 at 3 sites"}, "note": "At 2 of the film's sites the form at charge −1 lies over 1 eV above another trap that its search found, and such sites raise the mean. At 12 of those 24 sites it rests on a form that is shallow in r²SCAN, with a filled level over the conduction edge or within 0.3 eV of it, and half or more of such forms ionised in a larger cell."}, "the trapped electrons' Kohn–Sham level, where it's the highest filled one, at charge −1, from the conduction edge, in eV": {"sites": 24, "mean": {"r²SCAN": -0.31, "HSE06": -0.89, "DD-PBE0": -1.67, "HISS": -1.43, "HSE06, relaxed": -1.01}, "standard_deviation": {"r²SCAN": 0.29, "HSE06": 0.36, "DD-PBE0": 0.38, "HISS": 0.43, "HSE06, relaxed": 0.3}, "least": {"r²SCAN": -0.96, "HSE06": -1.62, "DD-PBE0": -2.42, "HISS": -2.27, "HSE06, relaxed": -1.65}, "most": {"r²SCAN": 0.27, "HSE06": -0.08, "DD-PBE0": -0.79, "HISS": -0.39, "HSE06, relaxed": -0.38}, "HSE06's_mean_by_the_metals": {"In2Ga2": "-0.91 at 4 sites", "In2GaZn": "-1.08 at 4 sites", "In3Ga": "-0.74 at 3 sites"}, "note": "It leaves out any site whose level is buried in the valence band in one of these methods, and so may be too shallow. At 12 of those 24 sites it rests on a form that is shallow in r²SCAN, with a filled level over the conduction edge or within 0.3 eV of it, and half or more of such forms ionised in a larger cell."}, "the energy of filling the same site's vacancy from H₂, from charge 0 to +1, for each H and with electrons at the conduction edge, in eV": {"sites": 20, "mean": {"r²SCAN": -0.72, "HSE06": -0.51, "DD-PBE0": -0.17, "HISS": -0.34, "HSE06, relaxed": -0.47}, "standard_deviation": {"r²SCAN": 0.35, "HSE06": 0.37, "DD-PBE0": 0.37, "HISS": 0.39, "HSE06, relaxed": 0.37}, "least": {"r²SCAN": -1.35, "HSE06": -1.19, "DD-PBE0": -0.86, "HISS": -1.05, "HSE06, relaxed": -1.16}, "most": {"r²SCAN": -0.09, "HSE06": 0.12, "DD-PBE0": 0.46, "HISS": 0.29, "HSE06, relaxed": 0.15}, "HSE06's_mean_by_the_metals": {"In2Ga2": "-0.41 at 4 sites", "In2GaZn": "-0.75 at 4 sites"}}, "the energy of filling the same site's vacancy from H₂, from charge +2 to +1, for each H and with electrons at the conduction edge, in eV": {"sites": 22, "mean": {"r²SCAN": -0.11, "HSE06": -0.27, "DD-PBE0": -0.66, "HISS": -0.74, "HSE06, relaxed": -0.31}, "standard_deviation": {"r²SCAN": 0.42, "HSE06": 0.4, "DD-PBE0": 0.41, "HISS": 0.44, "HSE06, relaxed": 0.4}, "least": {"r²SCAN": -1.17, "HSE06": -1.29, "DD-PBE0": -1.69, "HISS": -1.86, "HSE06, relaxed": -1.32}, "most": {"r²SCAN": 0.57, "HSE06": 0.33, "DD-PBE0": -0.03, "HISS": -0.02, "HSE06, relaxed": 0.34}, "HSE06's_mean_by_the_metals": {"In2GaZn": "-0.21 at 4 sites", "In3Ga": "-0.23 at 3 sites"}}, "the barrier of the lowest hop found at charge +1 (from H on metal to a hydroxyl), in eV": {"sites": 20, "mean": {"r²SCAN": 1.16, "HSE06": 1.2, "DD-PBE0": 1.22, "HISS": 1.4, "HSE06, relaxed": 1.2}, "standard_deviation": {"r²SCAN": 0.28, "HSE06": 0.31, "DD-PBE0": 0.32, "HISS": 0.38, "HSE06, relaxed": 0.31}, "least": {"r²SCAN": 0.44, "HSE06": 0.46, "DD-PBE0": 0.47, "HISS": 0.59, "HSE06, relaxed": 0.46}, "most": {"r²SCAN": 1.54, "HSE06": 1.65, "DD-PBE0": 1.68, "HISS": 1.9, "HSE06, relaxed": 1.66}, "HSE06's_mean_by_the_metals": {"In2GaZn": "1.43 at 3 sites", "In3Ga": "1.22 at 3 sites"}, "note": "In r²SCAN the defect would probably ionise first at 4 of them."}, "log10 of the rate per second of the lowest hop found at charge +1 (from H on metal to a hydroxyl), at 100 °C": {"sites": 20, "mean": {"r²SCAN": -1.2, "HSE06": -1.7, "DD-PBE0": -2.1, "HISS": -4.4, "HSE06, relaxed": -1.7}, "standard_deviation": {"r²SCAN": 3.5, "HSE06": 3.8, "DD-PBE0": 3.9, "HISS": 4.6, "HSE06, relaxed": 3.8}}, "log10 of the rate per second of the lowest hop found at charge +1 (from H on metal to a hydroxyl), at 250 °C": {"sites": 20, "mean": {"r²SCAN": 2.8, "HSE06": 2.5, "DD-PBE0": 2.2, "HISS": 0.6, "HSE06, relaxed": 2.5}, "standard_deviation": {"r²SCAN": 2.4, "HSE06": 2.6, "DD-PBE0": 2.7, "HISS": 3.2, "HSE06, relaxed": 2.6}}, "log10 of the rate per second of the lowest hop found at charge +1 (from H on metal to a hydroxyl), at 400 °C": {"sites": 20, "mean": {"r²SCAN": 5.2, "HSE06": 4.9, "DD-PBE0": 4.7, "HISS": 3.4, "HSE06, relaxed": 4.9}, "standard_deviation": {"r²SCAN": 1.8, "HSE06": 2.0, "DD-PBE0": 2.0, "HISS": 2.4, "HSE06, relaxed": 2.0}}, "the barrier of the lowest hop found at charge +1 (H moves among the metals), in eV": {"sites": 19, "mean": {"r²SCAN": 1.56, "HSE06": 1.54, "DD-PBE0": 1.54, "HISS": 1.59, "HSE06, relaxed": 1.54}, "standard_deviation": {"r²SCAN": 0.6, "HSE06": 0.66, "DD-PBE0": 0.68, "HISS": 0.78, "HSE06, relaxed": 0.66}, "least": {"r²SCAN": 0.49, "HSE06": 0.41, "DD-PBE0": 0.38, "HISS": 0.1, "HSE06, relaxed": 0.38}, "most": {"r²SCAN": 2.58, "HSE06": 2.61, "DD-PBE0": 2.64, "HISS": 2.88, "HSE06, relaxed": 2.58}, "note": "In r²SCAN the defect would probably ionise first at 4 of them."}, "log10 of the rate per second of the lowest hop found at charge +1 (H moves among the metals), at 100 °C": {"sites": 19, "mean": {"r²SCAN": -7.8, "HSE06": -7.6, "DD-PBE0": -7.6, "HISS": -8.2, "HSE06, relaxed": -7.6}, "standard_deviation": {"r²SCAN": 7.7, "HSE06": 8.3, "DD-PBE0": 8.5, "HISS": 9.8, "HSE06, relaxed": 8.3}}, "log10 of the rate per second of the lowest hop found at charge +1 (H moves among the metals), at 250 °C": {"sites": 19, "mean": {"r²SCAN": -1.8, "HSE06": -1.6, "DD-PBE0": -1.6, "HISS": -2.0, "HSE06, relaxed": -1.6}, "standard_deviation": {"r²SCAN": 5.4, "HSE06": 5.8, "DD-PBE0": 5.9, "HISS": 6.9, "HSE06, relaxed": 5.8}}, "log10 of the rate per second of the lowest hop found at charge +1 (H moves among the metals), at 400 °C": {"sites": 19, "mean": {"r²SCAN": 1.6, "HSE06": 1.7, "DD-PBE0": 1.7, "HISS": 1.4, "HSE06, relaxed": 1.7}, "standard_deviation": {"r²SCAN": 4.1, "HSE06": 4.4, "DD-PBE0": 4.5, "HISS": 5.2, "HSE06, relaxed": 4.4}, "note": "At 1 of the 24 sites the hop is too fast for the theory in some method, and the mean takes its formula's rate all the same, up to kT/h."}}